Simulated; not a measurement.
{"material": "amorphous SiO₂/largely crystalline HfO₂ with an oxide layer of 50% Al and 50% Ta, at 10.9×10¹⁴ cations/cm²", "family": "thinner and thicker dipole layers between amorphous silica and largely crystalline hafnia", "design": {"dopant": "Ta", "codopant": "Al", "share": 50, "cations": 12}, "added_cations_1e14_per_cm2": {"Al": 5.44, "Ta": 5.44}, "method": "Learned potentials made this structure. NEP89 quenched the two films, and PET-MAD relaxed them, and then, with every mass set to 25 u, melted the middle of the stack at 5000 K, held it at 3200 K for 4.5 ps, cooled it to 1400 K in 9 ps and then to 100 K, and relaxed it. r²SCAN at 500 eV (PAW, Γ point, dipole correction) then relaxed it for up to 12 steps, towards 0.12 eV/Å. Atoms tagged 0 stayed where the potentials put them, and those tagged 2 moved as one body. The undoped stacks' and crystalline oxides' values were calculated beforehand in the DFT code, with the same PAW files. A threshold shift is the vacuum step of a blank, which is the same stack with a layer of HfO₂, less this stack's. The blank's layer has as many cations as this one. What HSE06 adds to the blank is taken from a blank with eight. No cell was tested for whether bonds still join the silica to the hafnia.", "check_against_measurements": "At this dose the method failed its check. With La, Al and Y, mean shifts from the blank were 0.37 V off, where predicting no shift gives 0.29, though the three came out in the measured order. From the stack with no layer, which wasn't the check's zero, they were 0.20 V off. The measured values were interpolated or scaled from other doses, and the other elements and quantities are unchecked at this one. Measured with Al alone, in other stacks: +40 mV for each 10¹⁴/cm² (Suarez-Segovia et al., IEEE Electron Device Letters), and +0.12 V for 0.56 nm of its oxide (Zheng et al., IEEE Transactions on Electron Devices, 2022). Measured with Ta alone, in other stacks: about +0.1 V from a cap of unknown dose (Sato et al., VLSI Symposium 2008).", "limits": "There is no silicon channel, gate metal or fixed charge, and the layer was put at the interface by hand. The potentials have no explicit long-range electrostatics. PET-MAD's energies favour large dipoles more than r²SCAN's do, so it probably exaggerates differences between layers. The slab's free faces can set its gap. The melt's height is fixed by an assumed volume for each oxide, which the added thickness mostly repeats.", "note": "This is one small glass. Its step scatters from glass to glass by 0.6 to 1.2 V, depending on the layer, so only the mean of many is a prediction. A state's shares are as the DFT code divides it among the atoms, and another division would give other shares.", "zero_of_the_shifts": "The blank only adds HfO₂ to HfO₂, which should shift nothing, yet its vacuum step lies 0.41 ± 0.05 V from that of the stack with no layer, for an unknown cause. So the zero of these shifts is unsure by about that much, and those from the blank were mostly more negative than the measured ones.", "threshold_shift_of_all_cells_V": {"mean": 0.024, "standard_error": 0.073, "cells": 128, "mean_from_the_stack_with_no_layer": 0.434}, "r2SCAN": {"vacuum_step_hafnia_less_silica_eV": -1.296, "slab_gap_eV": 4.166, "highest_filled_state_shares": {"Si": 0.0, "O": 0.94, "Hf": 0.06, "Ta": 0.0, "Al": 0.0}, "lowest_empty_state_shares": {"Si": 0.0, "O": 0.35, "Hf": 0.11, "Ta": 0.53, "Al": 0.01}, "threshold_shift_V": -0.633, "largest_force_left_eV_per_angstrom": 0.076, "dopants": {"Al": {"effective_coordination_number": 4.14, "oxygen_bond_angstrom": 1.8, "share_of_its_oxygens_on_Si": 0.05, "share_of_its_oxygens_on_Hf": 0.45}, "Ta": {"effective_coordination_number": 4.64, "oxygen_bond_angstrom": 1.918, "share_of_its_oxygens_on_Si": 0.25, "share_of_its_oxygens_on_Hf": 0.32}}, "Si_O_Si_bridges": 44, "oxygens_on_one_Si": 8, "O_O_bonds": 0}, "structure_from_the_learned_potentials": {"cell_angstrom": [10.5, 10.5, 31.0], "elements": "Si Si O O Si O O Si O Si Si Si O O O O Si Si O O O O Si O O O O O Si O Si O O O O O Si O Si O Si O O O O O O O O O Si O Si Si Si Si O Si O O O O O Si Si O O O O O O Si O Hf O Hf O O O O O O O O O Hf O Hf Hf O O O O O O Hf Hf O Hf Hf O O O O O O Hf Hf O Hf Hf Hf O O Hf O Hf O O Hf O Hf O O Hf Hf O Hf O O O O O O Hf O O O O Hf O Hf O O O O O O O Ta Al Al O O O O O O Ta Ta O Ta O O O Al O Ta O O Al O Al Al O O O Ta O O", "tags": "011000010001101000101101010110100101011010111000000101110001111011010101222121111121211212211212111121122221112122212222222212112221112211221111111111111111111111111111111111111111", "positions_angstrom": [[4.136, 7.156, 6.597], [5.958, 8.21, 11.647], [7.198, 1.703, 10.535], [8.192, 3.64, 8.916], [0.783, 10.255, 6.249], [3.46, 0.611, 9.281], [5.888, 6.121, 8.816], [1.887, 5.944, 11.586], [10.328, 5.417, 8.194], [1.398, 2.364, 6.743], [1.23, 7.497, 6.168], [6.186, 6.485, 14.096], [7.33, 7.534, 11.128], [1.045, 3.868, 6.319], [2.459, 2.89, 10.134], [9.166, 0.664, 9.114], [3.33, 0.616, 7.674], [4.938, 7.411, 9.213], [9.29, 6.062, 12.041], [4.761, 0.127, 7.135], [3.837, 3.008, 13.708], [0.17, 6.474, 14.896], [5.347, 4.935, 7.794], [3.381, 1.14, 11.882], [4.253, 4.158, 8.703], [5.588, 7.55, 13.065], [7.31, 9.97, 7.35], [1.18, 6.559, 10.272], [8.928, 7.385, 11.162], [4.71, 5.647, 6.478], [8.258, 2.953, 10.393], [0.608, 2.029, 8.124], [0.932, 1.259, 5.614], [1.095, 0.701, 10.401], [3.703, 7.352, 8.156], [3.222, 5.285, 10.948], [5.804, 9.42, 7.419], [4.791, 3.25, 11.199], [8.569, 4.818, 12.83], [8.168, 1.87, 6.969], [10.479, 1.512, 9.533], [9.794, 10.191, 6.846], [6.223, 9.81, 11.623], [5.884, 1.549, 12.817], [2.082, 6.976, 12.878], [0.265, 6.257, 5.725], [1.03, 7.616, 7.798], [5.348, 8.243, 6.35], [2.071, 10.156, 7.268], [5.714, 8.797, 8.922], [7.937, 3.423, 7.342], [9.848, 2.599, 10.54], [8.584, 0.428, 7.592], [2.609, 1.297, 10.471], [3.704, 3.935, 10.212], [1.307, 5.897, 13.915], [6.418, 3.913, 7.165], [10.377, 4.962, 6.632], [2.784, 7.264, 5.74], [4.689, 7.637, 10.781], [9.668, 8.64, 11.885], [7.952, 3.906, 11.651], [9.323, 3.875, 13.981], [0.256, 6.779, 8.963], [4.473, 2.246, 12.457], [7.326, 5.498, 13.592], [2.973, 2.084, 7.044], [9.405, 7.398, 9.606], [0.846, 8.879, 5.398], [2.325, 5.034, 14.826], [8.918, 4.305, 6.387], [6.926, 0.764, 11.852], [3.478, 0.431, 25.538], [10.098, 7.429, 24.074], [5.964, 2.18, 23.774], [8.365, 5.708, 21.538], [5.961, 5.678, 23.781], [4.626, 7.408, 21.9], [5.755, 6.465, 17.791], [4.564, 0.367, 21.785], [7.6, 7.713, 18.862], [9.775, 8.986, 19.784], [0.712, 9.177, 23.782], [6.718, 7.485, 15.231], [0.71, 5.68, 23.788], [0.647, 7.362, 20.062], [1.795, 9.769, 16.836], [2.185, 2.18, 25.166], [5.438, 0.572, 19.816], [8.726, 3.928, 25.543], [8.687, 2.184, 23.579], [9.305, 5.619, 19.72], [9.404, 0.482, 21.91], [3.44, 2.186, 23.582], [4.047, 0.466, 18.13], [10.097, 3.929, 24.071], [2.893, 2.081, 21.396], [1.965, 3.934, 21.742], [0.496, 3.854, 20.149], [8.532, 2.291, 21.469], [5.962, 9.178, 23.779], [8.311, 6.282, 16.983], [9.846, 3.935, 21.872], [3.438, 9.177, 23.586], [3.476, 3.929, 25.541], [8.684, 5.678, 23.586], [2.184, 5.678, 25.171], [3.108, 9.247, 21.481], [1.97, 8.97, 19.558], [8.662, 9.167, 21.459], [2.183, 9.178, 25.169], [1.84, 0.439, 15.238], [8.726, 0.432, 25.533], [8.725, 7.429, 25.544], [7.433, 9.177, 25.167], [9.924, 7.367, 21.811], [10.101, 0.429, 24.066], [6.285, 3.928, 25.592], [3.435, 5.678, 23.584], [7.434, 2.18, 25.163], [3.475, 7.428, 25.539], [4.85, 0.43, 24.068], [6.287, 0.431, 25.592], [1.035, 3.927, 25.598], [3.092, 5.587, 21.459], [7.432, 5.678, 25.169], [9.263, 2.621, 19.585], [5.795, 3.856, 20.385], [1.038, 0.43, 25.592], [1.035, 7.431, 25.602], [6.284, 7.43, 25.595], [8.299, 9.328, 17.069], [4.481, 9.078, 19.8], [1.992, 0.316, 21.699], [4.847, 3.929, 24.067], [8.687, 9.175, 23.584], [4.575, 4.082, 21.985], [2.077, 7.417, 21.558], [0.713, 2.181, 23.779], [4.847, 7.427, 24.068], [6.909, 9.658, 20.561], [6.008, 7.74, 20.47], [7.415, 7.527, 21.871], [4.26, 5.401, 19.791], [7.313, 3.973, 21.787], [4.396, 2.344, 20.015], [3.23, 7.364, 17.745], [5.262, 9.103, 17.106], [5.027, 2.662, 16.052], [3.928, 4.158, 15.311], [7.886, 2.423, 18.357], [7.723, 5.681, 18.6], [3.63, 4.579, 17.104], [8.732, 2.162, 16.798], [6.73, 5.807, 20.214], [1.105, 10.129, 13.588], [6.741, 0.398, 15.46], [6.533, 1.195, 18.094], [5.262, 0.875, 16.472], [9.972, 2.946, 15.568], [0.033, 7.34, 17.876], [3.118, 9.184, 18.064], [8.829, 9.123, 14.531], [9.742, 0.902, 14.926], [5.074, 5.5, 14.75], [9.176, 8.404, 18.262], [3.79, 0.383, 15.317], [9.747, 9.959, 13.231], [1.592, 2.321, 19.866], [1.039, 4.909, 12.565], [8.412, 10.496, 15.709], [6.847, 1.934, 20.479], [4.086, 5.882, 18.107], [10.045, 6.175, 16.547], [1.276, 2.333, 15.55], [1.544, 5.574, 19.827], [7.076, 3.98, 18.571], [6.689, 7.922, 17.009], [10.302, 4.405, 16.675], [8.414, 0.618, 12.498]]}, "structure_after_r2SCAN": {"cell_angstrom": [10.5, 10.5, 31.0], "elements": "Si Si O O Si O O Si O Si Si Si O O O O Si Si O O O O Si O O O O O Si O Si O O O O O Si O Si O Si O O O O O O O O O Si O Si Si Si Si O Si O O O O O Si Si O O O O O O Si O Hf O Hf O O O O O O O O O Hf O Hf Hf O O O O O O Hf Hf O Hf Hf O O O O O O Hf Hf O Hf Hf Hf O O Hf O Hf O O Hf O Hf O O Hf Hf O Hf O O O O O O Hf O O O O Hf O Hf O O O O O O O Ta Al Al O O O O O O Ta Ta O Ta O O O Al O Ta O O Al O Al Al O O O Ta O O", "tags": "011000010001101000101101010110100101011010111000000101110001111011010101222121111121211212211212111121122221112122212222222212112221112211221111111111111111111111111111111111111111", "positions_angstrom": [[4.136, 7.156, 6.597], [5.95, 8.305, 11.624], [7.196, 1.766, 10.546], [8.192, 3.64, 8.916], [0.783, 10.255, 6.249], [3.46, 0.611, 9.281], [5.888, 6.121, 8.816], [1.937, 6.025, 11.551], [10.328, 5.417, 8.194], [1.398, 2.364, 6.743], [1.23, 7.497, 6.168], [6.234, 6.641, 14.07], [7.344, 7.652, 11.133], [1.045, 3.868, 6.319], [2.468, 2.914, 10.13], [9.166, 0.664, 9.114], [3.33, 0.616, 7.674], [4.938, 7.411, 9.213], [9.319, 6.181, 12.025], [4.761, 0.127, 7.135], [3.842, 3.162, 13.684], [0.253, 6.703, 14.824], [5.347, 4.935, 7.794], [3.391, 1.219, 11.896], [4.253, 4.158, 8.703], [5.566, 7.674, 13.05], [7.31, 9.97, 7.35], [1.199, 6.591, 10.244], [8.943, 7.494, 11.143], [4.71, 5.647, 6.478], [8.271, 2.994, 10.403], [0.608, 2.029, 8.124], [0.932, 1.259, 5.614], [1.102, 0.727, 10.412], [3.703, 7.352, 8.156], [3.25, 5.334, 10.911], [5.804, 9.42, 7.419], [4.809, 3.305, 11.191], [8.58, 4.942, 12.795], [8.168, 1.87, 6.969], [10.478, 1.517, 9.532], [9.794, 10.191, 6.846], [6.187, 9.908, 11.596], [5.884, 1.636, 12.837], [2.147, 7.117, 12.778], [0.265, 6.257, 5.725], [1.03, 7.616, 7.798], [5.348, 8.243, 6.35], [2.071, 10.156, 7.268], [5.714, 8.797, 8.922], [7.937, 3.423, 7.342], [9.856, 2.611, 10.539], [8.584, 0.428, 7.592], [2.623, 1.322, 10.475], [3.71, 3.962, 10.209], [1.38, 6.089, 13.861], [6.418, 3.913, 7.165], [10.377, 4.962, 6.632], [2.784, 7.264, 5.74], [4.697, 7.669, 10.775], [9.707, 8.762, 11.821], [7.994, 3.994, 11.628], [9.366, 4.06, 13.956], [0.256, 6.779, 8.963], [4.477, 2.335, 12.469], [7.312, 5.613, 13.521], [2.973, 2.084, 7.044], [9.409, 7.428, 9.586], [0.846, 8.879, 5.398], [2.412, 5.274, 14.789], [8.918, 4.305, 6.387], [6.914, 0.842, 11.868], [3.519, 0.772, 25.424], [10.139, 7.769, 23.96], [6.005, 2.52, 23.66], [8.42, 6.027, 21.426], [6.003, 6.019, 23.667], [4.68, 7.733, 21.794], [5.842, 6.68, 17.625], [4.635, 0.692, 21.67], [7.618, 7.998, 18.752], [9.806, 9.262, 19.65], [0.754, 9.518, 23.668], [6.865, 7.681, 15.116], [0.752, 6.02, 23.673], [0.732, 7.71, 19.96], [1.893, 10.018, 16.697], [2.226, 2.52, 25.052], [5.513, 0.878, 19.697], [8.768, 4.268, 25.429], [8.728, 2.525, 23.464], [9.347, 5.91, 19.609], [9.452, 0.807, 21.791], [3.481, 2.527, 23.468], [4.147, 0.733, 17.989], [10.139, 4.27, 23.957], [2.965, 2.439, 21.272], [2.004, 4.277, 21.632], [0.562, 4.194, 20.032], [8.593, 2.622, 21.361], [6.004, 9.519, 23.665], [8.428, 6.579, 16.925], [9.895, 4.266, 21.761], [3.48, 9.518, 23.471], [3.517, 4.269, 25.426], [8.726, 6.018, 23.472], [2.225, 6.018, 25.057], [3.174, 9.595, 21.372], [2.039, 9.306, 19.435], [8.723, 9.489, 21.342], [2.225, 9.518, 25.055], [1.919, 0.697, 15.114], [8.768, 0.772, 25.419], [8.766, 7.769, 25.43], [7.474, 9.518, 25.053], [9.984, 7.696, 21.704], [10.142, 0.77, 23.952], [6.326, 4.268, 25.478], [3.476, 6.018, 23.47], [7.476, 2.52, 25.049], [3.516, 7.768, 25.425], [4.892, 0.77, 23.954], [6.329, 0.771, 25.478], [1.076, 4.268, 25.484], [3.144, 5.925, 21.346], [7.474, 6.018, 25.055], [9.332, 2.945, 19.486], [5.854, 4.165, 20.277], [1.079, 0.77, 25.478], [1.076, 7.771, 25.488], [6.326, 7.77, 25.481], [8.369, 9.555, 16.964], [4.545, 9.389, 19.686], [2.067, 0.67, 21.572], [4.888, 4.269, 23.953], [8.728, 9.516, 23.47], [4.608, 4.395, 21.862], [2.14, 7.767, 21.456], [0.754, 2.521, 23.665], [4.889, 7.767, 23.954], [6.976, 9.973, 20.449], [6.067, 8.058, 20.38], [7.477, 7.85, 21.759], [4.325, 5.723, 19.68], [7.361, 4.29, 21.673], [4.471, 2.649, 19.887], [3.309, 7.626, 17.65], [5.315, 9.34, 16.954], [5.182, 2.901, 15.966], [3.978, 4.339, 15.286], [7.95, 2.699, 18.281], [7.77, 5.956, 18.501], [3.688, 4.767, 17.076], [8.834, 2.408, 16.749], [6.78, 6.12, 20.109], [1.206, 10.341, 13.473], [6.869, 0.604, 15.354], [6.627, 1.45, 17.984], [5.376, 1.101, 16.345], [10.07, 3.172, 15.534], [0.138, 7.61, 17.783], [3.205, 9.453, 17.946], [9.021, 9.288, 14.495], [9.878, 1.116, 14.862], [5.13, 5.698, 14.787], [9.228, 8.614, 18.147], [3.878, 0.661, 15.201], [9.854, 10.108, 13.138], [1.677, 2.679, 19.734], [1.094, 5.034, 12.569], [8.538, 10.693, 15.604], [6.926, 2.243, 20.349], [4.166, 6.144, 17.982], [10.15, 6.424, 16.478], [1.394, 2.59, 15.509], [1.61, 5.918, 19.727], [7.134, 4.261, 18.469], [6.756, 8.169, 16.888], [10.396, 4.656, 16.617], [8.4, 0.696, 12.513]]}, "run_times": ["melt and quench of 2 cells with the learned potential PET-MAD, 64 runs (180 atoms): 3,320 to 6,117 s each on 4 vCPUs (AMD EPYC, Intel Xeon).", "r²SCAN relaxation, 128 runs (180 atoms): 128 to 906 s each on 16 vCPUs (AMD EPYC, Intel Xeon).", "HSE06 single point, 4 runs (180 atoms): 454 to 671 s each on 16 vCPUs (AMD EPYC)."]}